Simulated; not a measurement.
{"formula": "Ba6TeSe2S3", "space_group": "C2/m", "property": "orbital make-up of the electronic states", "method": {"name": "r²SCAN+rVV10, with Löwdin's projections of the states", "program": "our DFT code", "known_error": "In our tests on 61 crystals, our DFT code and VASP agreed within 0.05 eV on a centre and 1 point on a share nine times in ten, but another choice of orbitals often changes a share by 10 to 60% of itself, and typically moves a centre by 0.1 eV, or by 0.3 for an early metal's d and 0.7 for a metal's p."}, "notes": ["Our DFT code projects the states on free atoms' orbitals, made orthogonal by Löwdin's method, and our own script averages over energy, so counts and shares are approximate.", "A shell's centre is the mean energy of the middle 80% of its filled states, over all its element's atoms, and its marks are the means around their 10% and 90% points. Its count includes its share of the bonds, so a formally empty shell has one too.", "Energies are from the valence-band top, and states are counted down to −17 eV. A shell may have gaps between its marks, so its centre is a mean and needn't be a level. Weight in a distant band can pull a mark far out, and the centre too.", "The shares of the highest filled and the lowest empty state are means over any states that are degenerate with them. Those within 0.3 eV can differ, since a flatter band nearby can outweigh that state.", "The rest of the states lies in shells that aren't named, such as most elements' outer s, or in no orbital, as between the atoms. Most metals' empty p shells aren't projected on, so their neighbours' counts and shares take in part of that weight.", "The empty d shell of Ba is projected on for the shares, and not for the counts.", "The d shell of Ba is wide enough to take in part of the neighbours' states, so its weight in the filled states can be too high.", "These states are calculated without spin–orbit coupling, which would split Ba 5p, Se 4p and Te 5p.", "The remaining notes are on the crystal's structure and ground state.", "The gap in r²SCAN+rVV10 is typically 20 to 30% too narrow, by our tests.", "With spin–orbit coupling a gap in r²SCAN+rVV10 is usually too narrow, so it needn't be nearer the real one than the gap without."], "values": {"filled_shells": {"Ba 5p": {"electrons_per_atom": 6.0, "centre_eV": -12.16, "lower_mark_eV": -12.7, "upper_mark_eV": -11.3}, "Te 5s": {"electrons_per_atom": 1.8, "centre_eV": -9.04, "lower_mark_eV": -10.8, "upper_mark_eV": -9.0}, "Te 5p": {"electrons_per_atom": 5.4, "centre_eV": -0.76, "lower_mark_eV": -1.7, "upper_mark_eV": -0.3}, "Se 4p": {"electrons_per_atom": 5.5, "centre_eV": -0.99, "lower_mark_eV": -1.7, "upper_mark_eV": -0.6}, "S 3p": {"electrons_per_atom": 5.5, "centre_eV": -1.3, "lower_mark_eV": -1.9, "upper_mark_eV": -0.7}}, "shares_within_0.3_eV_of_the_valence_band_top_percent": {"Te 5p": 60, "S 3p": 15, "Se 4p": 11, "Ba 5d": 11, "the rest": 3}, "shares_within_0.3_eV_of_the_conduction_band_bottom_percent": {"Ba 5d": 95, "S 3p": 1, "Se 4p": 1, "the rest": 2}, "shares_of_the_highest_filled_state_percent": {"Te 5p": 69, "S 3p": 17, "Se 4p": 6, "Ba 5d": 5, "the rest": 3}, "shares_of_the_lowest_empty_state_percent": {"Ba 5d": 98, "the rest": 2}}, "structure": {"cell": {"a": 20.253, "b": 4.64, "c": 9.302, "beta": 103.38}, "sites": [["Ba", "4i", 0.1656, 0, 0.5872], ["Ba", "4i", 0.1725, 0, 0.0817], ["Ba", "4i", 0.4982, 0, 0.266], ["Te", "2a", 0, 0, 0], ["Se", "4i", 0.3328, 0, 0.6653], ["S", "2c", 0, 0, 0.5], ["S", "4i", 0.3337, 0, 0.1686]], "relaxed_in": "r²SCAN+rVV10", "starting_structure": "a calculated one from the Alexandria database"}, "ground_state": {"method": "r²SCAN+rVV10", "program": "our DFT code", "energy_above_hull_meV_per_atom": 21, "magnetic_order": "none"}, "notes_on_the_results": {"notes": ["The highest energy at which Ba 5p holds most of the states is −11.91 eV, and the next band begins 0.75 eV above that."]}, "run_times": {"this_property": ["Our DFT code, r²SCAN+rVV10 single point with density of states, 2 runs (12 atoms, 108 k-points, 864-point k-mesh for the density of states): 61 to 67 s each on 16 vCPUs (AMD EPYC).", "Of these, the runs added for the analysis of the shells (methods run: r²SCAN+rVV10) used 16 vCPU-minutes.", "Of these, the runs added for the analysis of the band edges (methods run: r²SCAN+rVV10) used 18 vCPU-minutes.", "A calculation may also rest on runs that weren't added for it."]}}